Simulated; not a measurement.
{"formula": "La2CoAl8", "space_group": "P4/mmm", "property": "optical response and colour of a metal", "method": {"name": "r²SCAN", "program": "dft", "known_error": "In our tests on 21 metals, its reflectance near 633 nm missed the measured one by 4 percentage points in the median, but by 19 to 28 in copper, TiN and AuAl₂, and in an earlier test by 38 in VN."}, "notes": ["The spectrum is that of independent particles, without local fields or spin–orbit coupling. The free electrons' damping isn't calculated, but taken as 0.1 eV. The transitions between bands are smeared by 0.1 eV, and their lifetimes, which would smooth peaks and dips, are left out.", "A reflectance is a flat surface's at normal incidence, and the colour is that of its mirror reflection in daylight. They and ε are means over polarisations. The film is free-standing and has that mean ε, and the sunlight is AM1.5G. The sphere is far smaller than the wavelength, and a value for a range is a mean over photon energy.", "r²SCAN misplaces the f levels of La, so the transitions from or to them are unreliable.", "The lowest plasmon is taken as the first energy at which ε₁ rises through zero with an ε₂ under 2, or under 5 if that zero is sharp. The strongest peak of energy loss can lie far higher. Over 8 eV ε₁ often grazes zero, so the plasmon can be many eV wide, and another zero could have counted. Its energy hasn't been tested against measurement.", "The remaining notes are on the crystal's structure and ground state.", "r²SCAN puts the magnetic metals Cr, Fe and Co too low in energy beside many of their compounds, so one that has been made can seem unstable, most of all where that element is among its competing phases."], "values": {"unscreened_plasma_energy_of_free_electrons_eV": 4.39, "least_unscreened_plasma_energy_over_polarisations_eV": 2.61, "polarisation_of_plasmon_and_onset": "across c", "lowest_plasmon_eV": 14.54, "interband_onset_eV": null, "reflectance_percent": {"450 nm": 60, "550 nm": 58, "633 nm": 61, "650 nm": 61}, "permittivity_at_633_nm": {"ε1": 1.7, "ε2": 29}, "interband_ε2": {"0.5 eV": 26, "0.75 eV": 21, "1 eV": 29, "1.25 eV": 29, "1.5 eV": 32, "2 eV": 29, "3 eV": 18, "5 eV": 7.2}, "colour_CIELAB": {"L*": 81, "a*": 2, "b*": -2, "C*": 3}, "sunlight_absorbed_by_an_opaque_piece_percent": 40, "daylight_through_a_10_nm_film_percent": 16, "width_of_hyperbolic_range_eV": 0.0, "absorption_of_a_small_sphere_in_water_um2_per_um3": {"400 to 700 nm": 11, "700 to 1350 nm": 4.0}, "mean_interband_ε2_from_800_to_2500_nm": 27}, "structure": {"cell": {"a": 4.33, "c": 11.539}, "sites": [["La", "2g", 0, 0, 0.3035], ["Co", "1a", 0, 0, 0], ["Al", "2e", 0, 0.5, 0.5], ["Al", "2h", 0.5, 0.5, 0.2997], ["Al", "4i", 0, 0.5, 0.1108]], "relaxed_in": "r²SCAN", "starting_structure": "a guess, made by putting other elements into a structure that a learned potential had relaxed, and scaling its cell"}, "ground_state": {"method": "r²SCAN", "program": "dft", "energy_above_hull_meV_per_atom": 150, "magnetic_order": "none"}, "notes_on_the_results": {"notes": ["The free electrons' plasma energy is 4.39 eV (5.1 across c and 2.6 along c). The plasmon is given for light polarised across c, where the crystal conducts best. That polarisation's ε₁ first rises through zero at 0.88 eV, but with an ε₂ of 22 that is too damped to count as a plasmon. The lowest zero that is sharp, or has little loss, is the plasmon at 14.54 eV.", "Up to 8 eV, the mean ε₂ of the transitions between bands has local peaks of 32 at 1.5 eV and 9.0 at 5.3 eV. For light polarised across c, the ε₂ of the transitions between bands is already over 1 at 0.3 eV, the lowest energy that is looked at, so no onset is given. A clear window, in which it stays under 1 just above the plasmon, is looked for only where the plasmon lies under 5 eV.", "At 633 nm, by axis, ε is −5.1 + 25i across c and 15 + 38i along c.", "Between 0.5 and 5 eV, a small sphere of it in water absorbs with its most prominent peak at 4.84 eV, where its cross-section for each volume is 74 μm² per μm³ and ε is −2.8 + 5.6i for the polarisation that absorbs most. The sphere's plasmon needs ε₁ near −3.5 and a small ε₂.", "From 0.32 eV to 0.88 eV, ε₁ is negative for one polarisation and positive for another, and that is the widest of several such stretches. But to count as hyperbolic it has to be larger in size than ε₂ in both, and no such range is 0.05 eV wide. Within that stretch it comes nearest at 0.73 eV, where ε is −16 + 19i across c and 28 + 35i along c."]}, "run_times": {"this_property": ["r²SCAN single point with independent-particle optics (11 atoms, 294 k-points, 147-point k-mesh for the optics, 126 bands, k·p interpolation between the k-points): 62 s on 4 vCPUs (AMD EPYC)."]}}